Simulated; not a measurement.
{"formula": "Ti6Ga2N", "space_group": "I4/mmm", "property": "altermagnetism and spin splitting", "method": {"name": "r²SCAN", "program": "dft", "known_error": "Its classing of a given order agreed with a second analysis for all 137 antiferromagnets in our tests, so it is as sure as the calculated order and structure."}, "caution": "The crystal's structure or ground state is in some doubt; see the notes after the results.", "values": {"is_altermagnet": false, "largest_spin_moment_within_a_sphere_μB": 0.32}, "structure": {"cell": {"a": 5.896, "c": 7.666}, "sites": [["Ti", "4e", 0, 0, 0.2703], ["Ti", "8h", 0.2486, 0.2486, 0], ["Ga", "4d", 0, 0.5, 0.25], ["N", "2a", 0, 0, 0]], "relaxed_in": "r²SCAN", "starting_structure": "a calculated one from the Alexandria database"}, "ground_state": {"method": "r²SCAN", "program": "dft", "energy_above_hull_meV_per_atom": 62, "magnetic_order": "antiferromagnetic"}, "notes_on_the_results": {"notes": ["In the calculated order, spins are parallel out to 4.14 Å, and opposed in all of the Ti1–Ti1 pairs at 4.18 Å and in all at 5.66 Å. An element's sites are numbered as they come in the structure. The real crystal's pattern can be another.", "It isn't an altermagnet, since a translation takes one spin's atoms to the other's, which makes the two spins' bands the same at every k-point. None of the orders that were searched is one.", "The remaining notes are on the crystal's structure and ground state.", "Only some starts reach its moments, and DFT often gives such a metal moments that the real one lacks, so this one's may not be real."]}}